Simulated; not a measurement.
{"property": "capture of carriers at a defect's level", "host": "crystalline InGaZnO₄, with Ga and Zn ordered in rows", "formula": "InGaZnO4", "space_group": "P2/m", "defect": "a vacancy of In", "symbol": "v_In", "level": "(-2/-3)", "lies_on": "site 2 of In's 2 kinds (6 O at a mean 2.19 Å in the crystal)", "series": ["Capture at the levels of v_In in crystalline InGaZnO₄, with Ga and Zn ordered in rows", "Capture at the (-2/-3) level of v_In in crystalline InGaZnO₄, with Ga and Zn ordered in rows, alone and with a neighbouring defect", "Capture at the (-2/-3) level of defects on a site of In in crystalline InGaZnO₄, with Ga and Zn ordered in rows", "Capture at the (-2/-3) level of a vacancy on a cation's site, in several hosts"], "method": "Every value is calculated by DFT, and not measured, in our plane-wave PAW DFT code. Each is under its method's name: the screened hybrid HSE06; DD-r²SCAN, which is r²SCAN with a share of 1/ε∞ = 0.247 of unscreened exact exchange; the middle-range hybrid HISS; or plain r²SCAN, whose gap is too narrow. The cell has 168 sites, on r²SCAN's lattice, with one mean-value k-point and smooth cutoffs centred on 510 eV (HSE06 and HISS) and 540 eV (DD-r²SCAN and r²SCAN). Each charge's start came from a search of many sites, shapes and spins in r²SCAN and HSE06, on an earlier build. HSE06 relaxed those starts. To find two states that a downhill path joins, one charge's structure is then given the other charge and relaxed. Each method relaxed both states at those spins, and followed each along the line through the minima, with closed shells kept unpolarised. Lower electronic states were searched for at both minima's structures, and not at the other points. The points take a looser SCF tolerance than the default, which moved a test's energy by under 0.2 meV. Where the carrier leaves its orbital on the defect, the difference of the two curves is extended as a straight line. Levels have Kumagai and Oba's correction (Phys. Rev. B 89, 195205), and count from that method's own band edges. The ions beyond the cell are added, as a second vibration that a point charge displaces, to the relaxation energies, Huang–Rhys factors, light, barriers and cross-sections. Cross-sections follow Alkauskas, Yan and Van de Walle (Phys. Rev. B 90, 075202), on each method's anharmonic curves. All take HSE06's electron–phonon coupling with the bands within 26 meV of the edge, uncorrected for the cell's charge, and a point charge's Sommerfeld factor at HSE06's harmonic mean mass. That analysis is by our own code. There is no spin–orbit coupling, dispersion term, vibrational entropy or narrowing of the gap by vibrations.", "lab_check": {"result": "This kind missed most of the marks that were set before it was compared with measurements. Only its levels passed. The figures are HSE06's, mostly for Si, Ge and GaN, and no gate oxide or silicon nitride was checked.", "levels": "Passed in HSE06 and DD-r²SCAN, and missed in the other two. 55 of 57 were found, and missed by 0.13 eV on average (10% of the gap), and by up to 0.67. DD-r²SCAN's missed by 0.13, HISS's by 0.18 and r²SCAN's by 0.28. Differences within a host missed by 0.14 eV, which is 90% of their mean size, though those over 0.2 eV had the right sign in 93% of pairs. The only three in oxides (Ga₂O₃ and ZnO) were all about 0.4 eV too shallow (34 to 71% of their depth). HSE06's gaps of GaN and AlN are 8% too narrow, and the other hybrids' 5 to 16% too wide. Oxides' gaps may be further off.", "relaxation_energies": "Missed. 20 were too large by 0.17 eV on average (53% of the measured mean), as an offset and not a factor, and the other hybrids' were larger still. In GaN about 0.07 eV of that comes from how the measured ones are defined. Changes within a host were good to 28%, and those over 0.1 eV had the right sign in 96% of pairs. Ten phonon energies were 37% too low, largely as they leave out the ions beyond the cell.", "light": "Missed. All 16 energies were too low, by 0.45 eV on average (17%; DD-r²SCAN's missed by 12% and HISS's by 11%) and by up to 1.3 in ZnO, though changes over 0.2 eV within a host all had the right sign. Ten widths in GaN were within 11% on average, but their order was unreliable.", "cross_sections": "Missed badly. 30 of 44 got a value. The 16 that release under three times their relaxation energy were off by a median factor of 10, and by up to 10⁵. The other 14 were off by a median factor of about 6,000, and by up to 10¹⁰ or more, nearly all too low, as were all 7 at attractive centres.", "barriers": "Missed. The cross-sections' own had a value for only 11, which missed by 0.02 eV on average, or as much as their size. Of the 16 classical barriers on the curves, 8 were under 0.1 eV, and the rest were 0.12 to 2.3 eV. So a high barrier or a small cross-section here doesn't show that the real capture is slow."}, "known_error": "A random sample, of 69 levels of 25 defects, was repeated in HSE06 in a cell about twice as large, at one k-point. In gaps over 2 eV the levels moved by 0.3% of the gap on average, the relaxation energies by 1.5% of their mean and the barriers by 5% of theirs. In narrower gaps those were 1.3%, 7% and 27%, the last mostly in a few cases. Cross-sections typically moved under twofold, but at worst by over 10⁵ (in Ge). By the later, fuller set of those repeats, about one in nine distances between the minima, and one in seven Huang–Rhys factors, moved by 10% or more. Searching 26 crossings in all coordinates changed their barriers by about 20% of their mean, and lowered 5 by over 0.1 eV. In a small cell, VASP's HSE06 repeated 172 sums of the two relaxation energies to 0.3% of their mean in the wider gaps, and to 0.5% in the narrower. In one more it ended in another electronic state, and was 55% higher. A barrier that rests on an extended curve is rough. Searching 61 defects again, with three times the random moves, found a lower state at 7 of their 183 stable charges (4%).", "definitions": "Q is the mass-weighted distance along the straight line from the higher charge's minimum (x = 0) to the lower's (x = 1). A charge's relaxation energy is its energy at the other's structure above its own minimum. Its phonon energy is from the cell's curvature along Q about that minimum, and its Huang–Rhys factor counts the phonons in its relaxation. A barrier on the curves is the least classical energy at which the two states meet, with the carrier at its band's edge. Tunnelling or a crossing off the line can make a real activation energy far lower, and a repulsive centre's field adds to it. Marcus's is (released − λ)²/4λ, for the mean relaxation energy λ, where the two are within twofold. A capture is inverted if it releases more than the final charge's relaxation energy. Light's energies are vertical ones, between the level and that band's edge. They're given where they lie in the gap and both charges keep the carrier on the defect, and don't show that it glows. A width is at half height, for a Gaussian. It takes one vibration along the line for all those in the cell, and so is narrower than they would give wherever soft and stiff ones both take part. A cross-section is for direct capture by many phonons alone, into one final structure, and is the coefficient over √(3kT/m), with the density-of-states mass. It leaves out capture through excited or hydrogen-like states, other vibrations, Auger capture and light, so a real one can be far larger. The carrier is taken to be in its band, though many oxides trap holes by themselves. A host's atom between the sites, with an empty site beside it, has sometimes just swung aside by about 1 Å, with its bonds whole. A small v is a vacancy.", "notes_with_values_in_HSE06_unless_they_name_another_method": ["Some of these results are doubtful; see the notes after them."], "band_gap_eV": {"HSE06": 3.02, "DD-r²SCAN": 4.08, "HISS": 4.04, "r²SCAN": 1.79}, "level_above_valence_band_eV": {"HSE06": 1.47, "DD-r²SCAN": 2.15, "HISS": 2.06, "r²SCAN": 0.71}, "distance_between_the_minima_u½Å": {"HSE06": 2.95, "DD-r²SCAN": 3.06, "HISS": 3.15, "r²SCAN": 0.96}, "longest_move_of_an_atom_Å": {"HSE06": 0.19, "DD-r²SCAN": 0.19, "HISS": 0.2, "r²SCAN": 0.04}, "part_of_each_relaxation_energy_from_ions_beyond_the_cell_eV": 0.26, "states": [{"charge": -2, "net_spin_μB": 1, "structure_in_HSE06": "A 6-fold site of In is empty.", "relaxation_is_a_rough_one_from_an_extended_curve_in": "r²SCAN", "relaxation_energy_eV": {"HSE06": 0.9, "DD-r²SCAN": 1.17, "HISS": 1.27, "r²SCAN": 0.34}, "phonon_energy_meV": {"HSE06": 27, "DD-r²SCAN": 28, "HISS": 28, "r²SCAN": 28}, "Huang_Rhys_factor": {"HSE06": 27.0, "DD-r²SCAN": 37.0, "HISS": 40.0, "r²SCAN": 6.6}}, {"charge": -3, "net_spin_μB": 0, "structure_in_HSE06": "A 6-fold site of In is empty.", "relaxation_energy_eV": {"HSE06": 1.22, "DD-r²SCAN": 1.3, "HISS": 1.38, "r²SCAN": 0.39}, "phonon_energy_meV": {"HSE06": 33, "DD-r²SCAN": 33, "HISS": 33, "r²SCAN": 34}, "Huang_Rhys_factor": {"HSE06": 33.0, "DD-r²SCAN": 35.0, "HISS": 38.0, "r²SCAN": 7.5}}], "electron_capture": {"reaction": "v_In(-2) + e⁻ → v_In(-3)", "centre": "repulsive", "energy_released_eV": {"HSE06": 1.55, "DD-r²SCAN": 1.93, "HISS": 1.99, "r²SCAN": 1.09}, "barrier_on_the_curves_eV": {"HSE06": 0.02, "DD-r²SCAN": 0.07, "HISS": 0.06}, "Marcus's_barrier_eV": {"HSE06": 0.06, "DD-r²SCAN": 0.1, "HISS": 0.08, "r²SCAN": 0.35}, "emitted_light_eV": {"HSE06": 0.33, "DD-r²SCAN": 0.63, "HISS": 0.61, "r²SCAN": 0.7}, "its_width_at_0_K_eV": {"r²SCAN": 0.36}, "absorbed_light_that_frees_the_carrier_eV": {"HSE06": 2.45, "DD-r²SCAN": 3.1, "HISS": 3.26}, "doubts_on_the_cross_section": "In HSE06 the curves cross close to the minimum at which the coupling was taken, where a coupling that is linear in the move vanishes, so the cross-section may be off tenfold or more, mostly by being too small.", "direct_multiphonon_cross_section_at_300_K_cm²": {"HSE06": 2.8e-19, "DD-r²SCAN": 1.5e-19, "HISS": 1.6e-19, "r²SCAN": 6.1e-21}, "its_range_among_the_hybrids_in_decades": 0.3, "in_HSE06": {"coupling_eV_per_u½Å": 0.031, "coupling_taken_at": "v_In(-2)", "Sommerfeld_factor_at_300_K": 0.0024, "coefficient_at_300_K_cm³_per_s": 6.5e-12, "cross_section_cm²": {"150 K": 3.2e-20, "450 K": 7.2e-19}, "its_activation_energy_near_300_K_eV": 0.07}}, "hole_capture": {"reaction": "v_In(-3) + h⁺ → v_In(-2)", "centre": "attractive", "energy_released_eV": {"HSE06": 1.47, "DD-r²SCAN": 2.15, "HISS": 2.06, "r²SCAN": 0.71}, "barrier_rests_on_an_extended_curve_in": "HSE06, DD-r²SCAN, HISS and r²SCAN", "barrier_on_the_curves_eV": {"HSE06": 0.06}, "Marcus's_barrier_eV": {"HSE06": 0.04, "DD-r²SCAN": 0.17, "HISS": 0.1, "r²SCAN": 0.08}, "emitted_light_eV": {"HSE06": 0.57, "DD-r²SCAN": 0.98, "HISS": 0.79}, "its_width_at_0_K_eV": {"DD-r²SCAN": 0.48, "HISS": 0.5}, "absorbed_light_that_frees_the_carrier_eV": {"HSE06": 2.69, "DD-r²SCAN": 3.45, "HISS": 3.43, "r²SCAN": 1.1}, "doubts_on_the_cross_section": "A value over 2.1e-14 cm² passes what s-wave scattering allows at 300 K, so it only shows that the capture is very fast.", "direct_multiphonon_cross_section_at_300_K_cm²": {"HSE06": 7.6e-14, "DD-r²SCAN": 6.1e-16, "HISS": 9e-15, "r²SCAN": 9e-15}, "its_range_among_the_hybrids_in_decades": 2.1, "in_HSE06": {"coupling_eV_per_u½Å": 0.014, "coupling_taken_at": "v_In(-2)", "Sommerfeld_factor_at_300_K": 53.0, "coefficient_at_300_K_cm³_per_s": 6.2e-07, "cross_section_cm²": {"150 K": 1e-13, "450 K": 6.9e-14}, "its_activation_energy_near_300_K_eV": -0.01}}, "agreement_between_methods": {"the_level_lies": {"in the gap's lower half": "HSE06 and r²SCAN", "in the gap's upper half": "DD-r²SCAN and HISS"}, "the_lower_barrier_on_the_curves_is": {"neither, within 0.05 eV or both too high": "HSE06", "the electron's": "DD-r²SCAN and HISS", "the hole's": "r²SCAN"}, "the_electron's_capture_is": {"inverted": "HSE06, DD-r²SCAN, HISS and r²SCAN"}, "the_hole's_capture_is": {"inverted": "HSE06, DD-r²SCAN, HISS and r²SCAN"}, "range_of_λ_among_the_hybrids_as_percent_of_its_mean": 22}, "atoms_in_HSE06": {"orbital_that_takes_the_carrier": "By Löwdin's projections at x = 0.5 and one k-point, which can make like atoms differ, it has 80% on O1 (mostly p), and 2% on the half of the atoms that is furthest from the defect.", "bonds_and_near_distances_that_change_most_Å_from_-2_to_-3": ["Zn1–O9 2.209 → 2.406", "O1–In1 2.229 → 2.055", "In2–O1 2.229 → 2.055", "Zn1–O1 2.019 → 1.884", "O3–O4 3.636 → 3.730", "O6–O1 3.682 → 3.769", "O6–O4 4.921 → 5.000", "O8–Ga2 2.166 → 2.091", "O7–Ga1 2.166 → 2.093"], "shortest_distances_between_a_vacancy's_neighbours_Å": ["O–O 3.11 → 3.15 (2.86 in the perfect crystal)", "O–O 3.12 → 3.16 (2.86 in the perfect crystal)", "O–O 3.14 → 3.15 (2.86 in the perfect crystal)", "O–O 3.15 → 3.16 (2.86 in the perfect crystal)", "O–O 3.25 → 3.30 (2.95 in the perfect crystal)", "O–O 3.25 → 3.29 (2.95 in the perfect crystal)"], "columns": "atom | place at x = 0, in Å from the defect's middle | move to x = 1, in Å | moments at x = 0 and 1, in μB | Bader charges likewise", "nearest_atoms": ["O1 | -1.81 -1.03 -1.14 | -0.06 -0.04 0.04 | 0.87 0.00 | -0.74 -1.30", "O2 | 1.86 1.07 1.09 | 0.01 -0.01 0.00 | 0.00 0.00 | -1.29 -1.30", "O3 | -0.04 -2.11 1.18 | 0.01 -0.05 0.03 | 0.01 0.00 | -1.31 -1.32", "O4 | -1.86 1.03 1.20 | -0.04 0.03 0.03 | 0.01 0.00 | -1.31 -1.32", "O5 | 0.01 2.15 -1.21 | 0.01 0.01 0.00 | 0.00 0.00 | -1.32 -1.32", "O6 | 1.87 -1.06 -1.23 | 0.02 -0.01 -0.01 | 0.00 0.00 | -1.32 -1.32", "In1 | -1.63 -2.89 0.09 | -0.01 0.10 -0.09 | 0.01 0.00 | 1.98 1.97", "In2 | -3.33 0.04 0.09 | 0.08 -0.05 -0.09 | 0.01 0.00 | 1.98 1.97", "Zn1 | -1.62 -0.93 -3.15 | -0.03 -0.02 0.18 | 0.02 0.00 | 1.36 1.35", "O7 | -1.73 -2.88 -3.40 | 0.00 -0.03 -0.04 | 0.01 0.00 | -1.34 -1.34", "O8 | -3.37 -0.05 -3.40 | -0.03 0.01 -0.04 | 0.01 0.00 | -1.33 -1.34", "O9 | -1.74 -1.00 -5.35 | -0.01 -0.01 -0.02 | 0.00 0.00 | -1.35 -1.35", "Ga1 | -1.71 -2.90 -5.56 | 0.00 0.00 0.03 | 0.00 0.00 | 1.98 1.99", "Ga2 | -3.37 -0.03 -5.57 | 0.00 0.00 0.03 | 0.00 0.00 | 1.98 1.99"]}, "curves_in_HSE06": {"columns": "x | Q in u½Å | the cell's energy in eV above its own minimum, of v_In(-2) | of v_In(-3). Brackets mark a point that the curve leaves out, as one charge's electrons are changing their state there or before it, and a dash one that wasn't obtained.", "points": ["-1.90 | -5.61 | 2.607 | 6.346", "-1.39 | -4.09 | 1.397 | 4.604", "-0.90 | -2.64 | 0.593 | 3.088", "-0.42 | -1.25 | 0.136 | 1.848", "0.00 | 0.00 | 0.000 | 0.961", "0.25 | 0.74 | 0.048 | 0.559", "0.50 | 1.48 | 0.193 | 0.257", "0.75 | 2.21 | 0.426 | 0.067", "1.00 | 2.95 | (0.643) | 0.000", "1.37 | 4.03 | (0.851) | 0.156", "1.71 | 5.05 | – | 0.620", "2.05 | 6.04 | – | 1.422", "2.38 | 7.03 | – | 2.626"]}, "host_crystal": {"primitive_cell_Å": ["6.6346 0.0248 0.0275", "-1.6479 2.8543 0.0000", "1.6985 0.9806 8.6074"], "supercell_matrix": [[-2, -3, 1], [0, 3, -1], [-1, -3, -1]], "nearest_image_Å": 13.2, "means_over_directions_in_r²SCAN": {"optical_permittivity": 4.05, "static_permittivity": 11.9, "mean_longitudinal_optical_phonon_meV": 70}, "masses_of_one_band_and_valley_in_HSE06": {"electron": {"density_of_states": 0.25, "harmonic_mean": 0.25}, "hole": {"density_of_states": 2.1, "harmonic_mean": 1.7}}}, "notes_on_the_results": {"notes_with_values_in_HSE06_unless_they_name_another_method": ["In HSE06 the carrier changes its orbital on the defect between the minima. The curves keep to one orbital, so barriers beyond that change are less sure."]}, "run_times": ["HSE06 relaxation and search for lower electronic states in our DFT code, 3 runs (167 atoms): 26 to 53 s each on one H200.", "HSE06 in our DFT code: both charges' relaxations, the points of both curves, and the searches for lower electronic states (167 atoms): 221 s on one H200.", "HSE06 relaxation of the perfect supercell, and band edges in the primitive cell, in our DFT code (168 atoms): 20 s on one H200.", "HSE06 electron–phonon couplings with the band edges in our DFT code (167 atoms): 146 s on one H200.", "DD-r²SCAN in our DFT code: both charges' relaxations, the points of both curves, and the searches for lower electronic states (167 atoms): 333 s on one H200.", "DD-r²SCAN relaxation of the perfect supercell, and band edges in the primitive cell, in our DFT code (168 atoms): 27 s on one H200.", "HISS in our DFT code: both charges' relaxations, the points of both curves, and the searches for lower electronic states (167 atoms): 293 s on one H200.", "HISS relaxation of the perfect supercell, and band edges in the primitive cell, in our DFT code (168 atoms): 41 s on one H200.", "r²SCAN in our DFT code: both charges' relaxations, the points of both curves, and the searches for lower electronic states (167 atoms): 1,022 s on 32 vCPUs (AMD EPYC).", "r²SCAN relaxation of the perfect supercell, and band edges in the primitive cell, in our DFT code (168 atoms): 18 s on 32 vCPUs (AMD EPYC)."]}